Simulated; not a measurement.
{"formula": "SrCaZrTiO6", "space_group": "F-43m", "property": "band gap", "method": {"name": "HSE06, without phonons or spin–orbit coupling, but for the values that name the coupling", "program": "dft"}, "values": {"band_gap_eV": 4.02, "gap_type": "direct", "valence_top_at": "Γ", "conduction_bottom_at": "Γ", "least_direct_gap_eV": 4.02, "band_gap_with_spin_orbit_eV": 4.0}, "structure": {"cell": {"a": 8.005}, "sites": [["Sr", "4a", 0, 0, 0], ["Ca", "4b", 0.5, 0.5, 0.5], ["Zr", "4c", 0.25, 0.25, 0.25], ["Ti", "4d", 0.75, 0.75, 0.75], ["O", "24g", 0.5074, 0.25, 0.25]], "relaxed_in": "r²SCAN", "starting_structure": "a calculated one from the Materials Project"}, "ground_state": {"method": "r²SCAN", "program": "dft", "energy_above_hull_meV_per_atom": 86, "band_gap_eV": 2.94, "magnetic_order": "none"}, "notes_on_the_results": {"notes": ["The gap with spin–orbit coupling is HSE06's, less the 0.02 eV that the coupling takes from the gap in r²SCAN on this structure."], "on_the_method": {"known_error": "In our tests on 35 oxides of early transition metals to which it gave over 4 eV, HSE06's gap was always wider than the measured one, mostly an edge of absorption, by 1.0 eV on average."}}, "run_times": {"this_property": ["HSE06 single point (10 atoms, 4×4×4 k-mesh): 8 s on 16 vCPUs (AMD EPYC).", "r²SCAN+SOC single point with band energies (10 atoms, 4×4×4 k-mesh, with a search for the band edges over many further k-points): 10 s on 16 vCPUs (AMD EPYC).", "Together these used 4.8 vCPU-minutes.", "Of these, the runs added for a study of the band edges with spin–orbit coupling (methods run: r²SCAN+SOC) used 2.7 vCPU-minutes.", "A calculation may also rest on runs that weren't added for it."]}}